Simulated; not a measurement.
{"film": "amorphous Si₂N₂O", "gas": "H₂O", "bond": "Si–O", "reaction": "Si–O + H₂O → Si–OH + H–O", "method": "Plane-wave PAW DFT in VASP 6.6.1, at Γ, in fixed periodic cells with one molecule and no spin. The learned potential PET-MAD, with D3(BJ), proposed paths from each bond's roomiest sides, chose the bonds that DFT repeats, and chose the optimiser's steps. r²SCAN+rVV10 converged every minimum and saddle on its own forces at 400 eV, and relaxed down both sides of each saddle. Vibrations, and the energies that an outcome or a doubt quotes, are also at those settings. The other energies are single points at those structures, at 600 eV and with harder PAW datasets for most non-metals, in r²SCAN+rVV10, r²SCAN, rev-vdW-DF2 and PBE0-D3(BJ), of which the last three may prefer other structures. The top and the products were also tried as a triplet and with opposed spins, in r²SCAN+rVV10.", "cells": "The film is modelled by 6 periodic cells, with no surface, which were chosen from 32 for a low energy, a wide gap and few dangling bonds. First the learned potential PET-MAD-S 1.6 quenched 1 from the melt at a median of about 60 K/ps, with springs to keep hot anions from pairing; learned NEP potentials quenched 5 from the melt at a median of about 4 K/ps and a chosen density, with springs against gas molecules, and the learned PET-MAD-S 1.6 annealed those. r²SCAN, in an earlier build of our DFT code, then aged each by keeping whichever of over 100 local disturbances lowered it, and r²SCAN+rVV10 relaxed it to zero stress. This record uses 3 of them, with their atoms relaxed again in VASP.", "atoms_in_a_cell": {"N": 44, "O": 22, "Si": 44}, "check_against_measurements": "These reactions missed our check against the literature, which is thin, and covers only H₂O and H₂ at Si–O, Ge–O, Si–Si and Si–N. With zero-point energies, r²SCAN+rVV10's lowest energies of reaction were 0.5 to 1.6 eV under four measured enthalpies, in silica, a sodium silicate and amorphous silicon, with one sign right. That mean error of 1.1 eV, or 530% of their size, misses both our first mark of 35% and the looser 0.3 eV that replaced it. Looking afterwards, we found each measured value between our lowest and typical ones, so these quickly made cells' most strained bonds are probably weaker than those that such measurements see. Only two of three measured orders were right, as H₂ came out harder to free from silicon than from its nitride. Two barriers met their mark of 25% on average, which says little: H₂'s release from silicon was 36% too high, and SiO₂'s typical barrier for H₂O matched a value that a model only extrapolates from the growth of cracks.", "known_errors": "In 14 such reactions of small molecules, all four functionals put the top too low against CCSD(T), by 0.16 to 0.23 eV on average (12 to 18%). So their agreement doesn't bound the error, and a rate may be 10³ to 10⁴ times too high at 25 °C, though tunnelling would raise the true one. Their energies of reaction were 0.03 to 0.05 eV off (4 to 8%). At 26 bonds in films, none of them a sulphide or selenide, our second DFT code agreed in r²SCAN+rVV10 to about 0.01 eV (1 to 2%). So did a 2×2×2 mesh, but for In₂O₃ and silicon's Si–Si, where it was 0.05 to 0.08 eV higher (3 to 13%). The search can miss the molecule's lowest pose near a bond, which leaves a barrier too low. The rest is by the learned potential. In a cell twice as wide, tops moved by 0.05 eV on average (3%) and products by 0.08 eV (13%), mostly down. The choice of random bonds leaves a typical value unsure by about 0.2 eV (11% of a top, and 27% of an energy of reaction), and a lowest value depends on these cells' few most strained bonds. In eight cases of silicon's compounds with no metal, a search with twice the effort moved no lowest or median top or energy of reaction by over 0.07 eV (7% of their mean size).", "definitions": "The molecule H–Y splits across one of the film's bonds M–X, to give M–Y and X–H. Here M is Si, X is O, and Y is the molecule's O. Energies over the free gas include the strain of making room in a cell of fixed volume, which a surface would spare, and which can outweigh the bonds' own energies in a dense film or for a large molecule. The molecule reacts alone, inside the film. A second molecule, a surface, a charge or a radical can lower the barrier greatly. Other reactions, as where H goes to an atom that isn't bonded to M, weren't searched, and may be easier or end lower. These products too may lie lower once they have moved further apart. The top is the path's highest saddle, and the barrier counts from the lowest minimum found before it, which is usually the intact molecule near the bond or bound to M. Its way through the film to that minimum isn't included, and may be the slower step. The potential also proposed other forms of the molecule and of the products near the path's two ends, and the ways between those and the path weren't followed. The energy of reaction is that of the products' lowest form found. Where the film relaxed lower once the gas was taken away, energies count from that. Rates are for one bond, by harmonic transition-state theory, with no tunnelling or back reaction. Only the molecule, M, X and X's own H vibrate, none more softly than 60 cm⁻¹. A prefactor goes with the barrier as given, and so holds the zero-point term. The rate at 1 bar is the rate once there times the chance that a molecule is there, in equilibrium with an ideal gas, and free energies have each gas at 1 bar. The film needn't last at these temperatures.", "search": "The cells have 133 such bonds. The potential searched 24 at random, and 24 more whose tops or products were their cell's lowest in a quicker look at the rest. At the random ones it found a saddle at 20, products that didn't last at 2 and other bonds reacting too or instead at 2. Those counts aren't DFT's.", "summary_eV": {"the lowest top over the free gas": {"r²SCAN+rVV10": -0.14, "r²SCAN": 0.12, "rev-vdW-DF2": -0.05, "PBE0-D3(BJ)": -0.04, "note": "M and X stay bonded."}, "the barrier at the bond with the lowest top": {"r²SCAN+rVV10": 0.55, "r²SCAN": 0.55, "rev-vdW-DF2": 0.55, "PBE0-D3(BJ)": 0.54, "note": "M and X stay bonded."}, "the lowest energy of reaction": {"r²SCAN+rVV10": -0.92, "r²SCAN": -0.66, "rev-vdW-DF2": -0.7, "PBE0-D3(BJ)": -0.92}, "a typical top over the free gas": {"r²SCAN+rVV10": 2.22, "r²SCAN": 2.5, "rev-vdW-DF2": 2.22, "PBE0-D3(BJ)": 2.29, "note": "It's over 3 bonds. M and X stay bonded at 3 of them."}, "a typical barrier": {"r²SCAN+rVV10": 2.41, "r²SCAN": 2.41, "rev-vdW-DF2": 2.28, "PBE0-D3(BJ)": 2.41, "note": "It's over 3 bonds. M and X stay bonded at 3 of them."}, "a typical energy of reaction": {"r²SCAN+rVV10": 1.33, "r²SCAN": 1.6, "rev-vdW-DF2": 1.33, "PBE0-D3(BJ)": 1.35, "note": "It's over 3 bonds. M and X stay bonded at 3 of them."}}, "methods_agree_on": {"the sign of the lowest energy of reaction": true, "the sign of a typical energy of reaction": true, "the order of the bonds' tops": true, "the order of their energies of reaction": true}, "bonds": [{"cell": 1, "atoms_M_and_X": [68, 62], "chosen_for": "being typical", "outcome": "The path has one saddle. The products' lowest form is 0.11 eV under the path's own end. M and X stay bonded in the products.", "over_the_free_gas_and_the_bare_film_eV": {"before the top": {"r²SCAN+rVV10": -0.22, "r²SCAN": 0.05, "rev-vdW-DF2": -0.1, "PBE0-D3(BJ)": -0.12}, "top": {"r²SCAN+rVV10": 2.32, "r²SCAN": 2.6, "rev-vdW-DF2": 2.3, "PBE0-D3(BJ)": 2.4}, "products": {"r²SCAN+rVV10": 1.45, "r²SCAN": 1.73, "rev-vdW-DF2": 1.48, "PBE0-D3(BJ)": 1.48}}, "barrier_eV": {"r²SCAN+rVV10": 2.55, "r²SCAN": 2.55, "rev-vdW-DF2": 2.39, "PBE0-D3(BJ)": 2.52}, "r²SCAN+rVV10": {"zero-point_energies_to_add_eV": {"before the top": 0.12, "top": 0.04, "products": 0.11}, "top's_imaginary_wavenumber_with_the_rest_of_the_film_held_per_cm": 524, "bare_film": {"M's_neighbours_Å": "O 1.60, O 1.61, O 1.61, N 1.70", "X's_neighbours_Å": "Si 1.61, Si 1.64", "angles_at_X_from_M_degrees": [122], "distances_Å": {"M–X": 1.61}, "Bader_charges": {"M": 3.23, "X": -1.64}, "gap_at_Γ_eV": {"r²SCAN+rVV10": 4.11, "PBE0-D3(BJ)": 5.91}}, "before the top": {"distances_Å": {"M–X": 1.61, "M–Y": 2.85, "Y–H": 0.98, "X–H": 2.87}, "Bader_charges": {"M": 3.23, "X": -1.64, "Y": -1.3, "H": 0.61}, "Y's_neighbours_Å": "H 0.98, H 0.98", "gap_at_Γ_eV": {"r²SCAN+rVV10": 4.21, "PBE0-D3(BJ)": 6.0}}, "top": {"distances_Å": {"M–X": 1.73, "M–Y": 1.95, "Y–H": 1.48, "X–H": 1.07}, "Bader_charges": {"M": 3.21, "X": -1.55, "Y": -1.36, "H": 0.62}, "gap_at_Γ_eV": {"r²SCAN+rVV10": 4.15, "PBE0-D3(BJ)": 5.94}}, "products": {"distances_Å": {"M–X": 1.74, "M–Y": 1.84, "Y–H": 3.47, "X–H": 0.99}, "Bader_charges": {"M": 3.22, "X": -1.52, "Y": -1.48, "H": 0.64}, "Y's_neighbours_Å": "H 0.97, Si 1.84, Si 1.98", "other_bonds_changed": {"made": {"Si–O(Y)": 1}}, "gap_at_Γ_eV": {"r²SCAN+rVV10": 4.2, "PBE0-D3(BJ)": 5.99}}, "atoms_about_M_at_the_top_Å": "Si(M) 0.00 0.00 0.00; O -1.24 -1.08 -0.14; O 0.72 1.47 -0.23; O(X) 0.44 -0.27 1.65; N 1.20 -1.04 -0.75; H(H) -0.52 0.18 1.77; O(Y) -1.44 0.96 0.91; H -1.36 1.83 1.33; Si 2.00 -0.20 -2.04; Si -2.46 -1.31 0.93; Si 0.26 3.04 -0.33; Si 1.31 0.80 2.66; N -2.12 -1.20 2.64; N -0.23 1.16 3.47; O -3.82 -0.43 0.65; N 2.55 -0.26 3.06; Si -1.63 0.08 3.74", "rates": {"25 °C": {"log10_prefactor_per_s": 14.0, "log10_rate_once_there_per_s": -29.1, "log10_rate_at_1_bar_per_s": -34.9, "its_range_over_the_methods": [-39.6, -34.4], "free_energy_of_reaction_eV": 2.02}, "400 °C": {"log10_prefactor_per_s": 13.2, "log10_rate_once_there_per_s": -5.9, "log10_rate_at_1_bar_per_s": -13.0, "its_range_over_the_methods": [-15.0, -12.7], "free_energy_of_reaction_eV": 2.66}, "900 °C": {"log10_prefactor_per_s": 13.0, "log10_rate_once_there_per_s": 2.0, "log10_rate_at_1_bar_per_s": -5.3, "its_range_over_the_methods": [-6.5, -5.2], "free_energy_of_reaction_eV": 3.45}}}}, {"cell": 1, "atoms_M_and_X": [74, 60], "chosen_for": "a low top", "outcome": "The path has one saddle. M and X stay bonded in the products.", "over_the_free_gas_and_the_bare_film_eV": {"before the top": {"r²SCAN+rVV10": -0.7, "r²SCAN": -0.43, "rev-vdW-DF2": -0.6, "PBE0-D3(BJ)": -0.58}, "top": {"r²SCAN+rVV10": 0.03, "r²SCAN": 0.29, "rev-vdW-DF2": 0.13, "PBE0-D3(BJ)": 0.11}, "products": {"r²SCAN+rVV10": -0.59, "r²SCAN": -0.34, "rev-vdW-DF2": -0.45, "PBE0-D3(BJ)": -0.53}}, "barrier_eV": {"r²SCAN+rVV10": 0.72, "r²SCAN": 0.71, "rev-vdW-DF2": 0.72, "PBE0-D3(BJ)": 0.69}, "r²SCAN+rVV10": {"zero-point_energies_to_add_eV": {"before the top": 0.12, "top": 0.0, "products": 0.13}, "top's_imaginary_wavenumber_with_the_rest_of_the_film_held_per_cm": 1044, "bare_film": {"M's_neighbours_Å": "O 1.62, O 1.63, O 1.63, N 1.75", "X's_neighbours_Å": "Si 1.63, Si 1.65", "angles_at_X_from_M_degrees": [122], "distances_Å": {"M–X": 1.63}, "Bader_charges": {"M": 3.19, "X": -1.63}, "gap_at_Γ_eV": {"r²SCAN+rVV10": 4.11, "PBE0-D3(BJ)": 5.91}}, "before the top": {"distances_Å": {"M–X": 1.68, "M–Y": 1.91, "Y–H": 0.98, "X–H": 2.28}, "Bader_charges": {"M": 3.22, "X": -1.62, "Y": -1.36, "H": 0.67}, "Y's_neighbours_Å": "H 0.98, H 0.98, Si 1.91", "gap_at_Γ_eV": {"r²SCAN+rVV10": 4.11, "PBE0-D3(BJ)": 5.9}}, "top": {"distances_Å": {"M–X": 1.84, "M–Y": 1.77, "Y–H": 1.22, "X–H": 1.22}, "Bader_charges": {"M": 3.21, "X": -1.56, "Y": -1.4, "H": 0.65}, "gap_at_Γ_eV": {"r²SCAN+rVV10": 4.12, "PBE0-D3(BJ)": 5.91}}, "products": {"distances_Å": {"M–X": 1.93, "M–Y": 1.67, "Y–H": 2.12, "X–H": 0.99}, "Bader_charges": {"M": 3.21, "X": -1.52, "Y": -1.43, "H": 0.68}, "Y's_neighbours_Å": "H 0.97, Si 1.67", "gap_at_Γ_eV": {"r²SCAN+rVV10": 4.1, "PBE0-D3(BJ)": 5.88}}, "atoms_about_M_at_the_top_Å": "Si(M) 0.00 0.00 0.00; O -1.10 -0.34 1.18; O -1.03 -0.23 -1.27; O(Y) 0.97 -1.39 -0.49; N 0.40 1.67 -0.54; O(X) 1.38 -0.12 1.22; H(H) 1.56 -1.12 0.54; H 0.51 -2.20 -0.76; Si 1.27 1.33 -2.03; Si -2.33 0.74 1.32; Si -2.59 -0.59 -1.24; Si 1.29 -0.26 2.84; N 2.77 0.57 -1.74; N -0.01 0.67 3.47; O 3.71 -1.43 0.22; Si 3.87 -0.63 -1.18; N 1.10 -1.85 3.52; N 2.94 -0.17 3.40", "rates": {"25 °C": {"log10_prefactor_per_s": 14.6, "log10_rate_once_there_per_s": 2.4, "log10_rate_at_1_bar_per_s": 2.4, "its_range_over_the_methods": [0.3, 2.8], "free_energy_of_reaction_eV": -0.02}, "400 °C": {"log10_prefactor_per_s": 13.6, "log10_rate_once_there_per_s": 8.2, "log10_rate_at_1_bar_per_s": 4.7, "its_range_over_the_methods": [2.8, 4.7], "free_energy_of_reaction_eV": 0.61}, "900 °C": {"log10_prefactor_per_s": 13.3, "log10_rate_once_there_per_s": 10.2, "log10_rate_at_1_bar_per_s": 4.9, "its_range_over_the_methods": [3.8, 4.9], "free_energy_of_reaction_eV": 1.41}}}}, {"cell": 1, "atoms_M_and_X": [74, 63], "chosen_for": "a low top", "outcome": "The path has one saddle. The products' lowest form is 0.07 eV under the path's own end. M and X stay bonded in the products.", "over_the_free_gas_and_the_bare_film_eV": {"before the top": {"r²SCAN+rVV10": -0.69, "r²SCAN": -0.43, "rev-vdW-DF2": -0.6, "PBE0-D3(BJ)": -0.58}, "top": {"r²SCAN+rVV10": -0.14, "r²SCAN": 0.12, "rev-vdW-DF2": -0.05, "PBE0-D3(BJ)": -0.04}, "products": {"r²SCAN+rVV10": -0.76, "r²SCAN": -0.5, "rev-vdW-DF2": -0.61, "PBE0-D3(BJ)": -0.7}}, "barrier_eV": {"r²SCAN+rVV10": 0.55, "r²SCAN": 0.55, "rev-vdW-DF2": 0.55, "PBE0-D3(BJ)": 0.54}, "r²SCAN+rVV10": {"zero-point_energies_to_add_eV": {"before the top": 0.12, "top": 0.0, "products": 0.12}, "top's_imaginary_wavenumber_with_the_rest_of_the_film_held_per_cm": 990, "bare_film": {"M's_neighbours_Å": "O 1.62, O 1.63, O 1.63, N 1.75", "X's_neighbours_Å": "Si 1.63, Si 1.67", "angles_at_X_from_M_degrees": [120], "distances_Å": {"M–X": 1.63}, "Bader_charges": {"M": 3.19, "X": -1.62}, "gap_at_Γ_eV": {"r²SCAN+rVV10": 4.11, "PBE0-D3(BJ)": 5.91}}, "before the top": {"distances_Å": {"M–X": 1.67, "M–Y": 1.91, "Y–H": 0.98, "X–H": 2.45}, "Bader_charges": {"M": 3.22, "X": -1.63, "Y": -1.36, "H": 0.69}, "Y's_neighbours_Å": "H 0.98, H 0.98, Si 1.91", "gap_at_Γ_eV": {"r²SCAN+rVV10": 4.11, "PBE0-D3(BJ)": 5.9}}, "top": {"distances_Å": {"M–X": 1.83, "M–Y": 1.79, "Y–H": 1.17, "X–H": 1.26}, "Bader_charges": {"M": 3.21, "X": -1.57, "Y": -1.39, "H": 0.66}, "gap_at_Γ_eV": {"r²SCAN+rVV10": 4.14, "PBE0-D3(BJ)": 5.93}}, "products": {"distances_Å": {"M–X": 1.94, "M–Y": 1.66, "Y–H": 2.55, "X–H": 1.0}, "Bader_charges": {"M": 3.22, "X": -1.57, "Y": -1.42, "H": 0.68}, "Y's_neighbours_Å": "H 0.97, Si 1.66", "gap_at_Γ_eV": {"r²SCAN+rVV10": 4.19, "PBE0-D3(BJ)": 5.98}}, "atoms_about_M_at_the_top_Å": "Si(M) 0.00 0.00 0.00; O -1.22 -0.37 1.04; O 1.24 -0.03 1.10; N 0.22 1.63 -0.70; O(Y) 0.70 -1.42 -0.84; O(X) -1.11 -0.39 -1.40; H(H) -0.32 -1.36 -1.43; H 1.04 -2.18 -0.34; Si 1.11 1.30 -2.17; Si -2.45 0.70 1.19; Si 1.15 -0.28 2.68; Si -2.72 -0.64 -1.37; N 2.61 0.54 -1.87; O 0.36 0.45 -3.34; N -3.49 0.32 -0.14; O 3.52 -1.49 0.08; N -2.79 -2.33 -1.32; N -3.29 -0.03 -2.89", "rates": {"25 °C": {"log10_prefactor_per_s": 14.7, "log10_rate_once_there_per_s": 5.4, "log10_rate_at_1_bar_per_s": 5.4, "its_range_over_the_methods": [3.2, 5.5], "free_energy_of_reaction_eV": -0.19}, "400 °C": {"log10_prefactor_per_s": 13.7, "log10_rate_once_there_per_s": 9.6, "log10_rate_at_1_bar_per_s": 6.0, "its_range_over_the_methods": [4.1, 6.0], "free_energy_of_reaction_eV": 0.44}, "900 °C": {"log10_prefactor_per_s": 13.4, "log10_rate_once_there_per_s": 11.0, "log10_rate_at_1_bar_per_s": 5.7, "its_range_over_the_methods": [4.6, 5.7], "free_energy_of_reaction_eV": 1.24}}}}, {"cell": 2, "atoms_M_and_X": [79, 52], "chosen_for": "being typical", "outcome": "The path has one saddle. M and X stay bonded in the products.", "over_the_free_gas_and_the_bare_film_eV": {"before the top": {"r²SCAN+rVV10": -0.21, "r²SCAN": 0.06, "rev-vdW-DF2": -0.05, "PBE0-D3(BJ)": -0.11}, "top": {"r²SCAN+rVV10": 2.34, "r²SCAN": 2.61, "rev-vdW-DF2": 2.33, "PBE0-D3(BJ)": 2.43}, "products": {"r²SCAN+rVV10": 1.32, "r²SCAN": 1.59, "rev-vdW-DF2": 1.27, "PBE0-D3(BJ)": 1.36}}, "barrier_eV": {"r²SCAN+rVV10": 2.55, "r²SCAN": 2.56, "rev-vdW-DF2": 2.37, "PBE0-D3(BJ)": 2.54}, "r²SCAN+rVV10": {"zero-point_energies_to_add_eV": {"before the top": 0.09, "top": 0.06, "products": 0.13}, "top's_imaginary_wavenumber_with_the_rest_of_the_film_held_per_cm": 284, "bare_film": {"M's_neighbours_Å": "O 1.64, N 1.70, N 1.75, N 1.79", "X's_neighbours_Å": "Si 1.63, Si 1.64", "angles_at_X_from_M_degrees": [128], "distances_Å": {"M–X": 1.64}, "Bader_charges": {"M": 3.13, "X": -1.64}, "gap_at_Γ_eV": {"r²SCAN+rVV10": 3.6, "PBE0-D3(BJ)": 5.38}}, "before the top": {"distances_Å": {"M–X": 1.63, "M–Y": 3.19, "Y–H": 0.97, "X–H": 2.24}, "Bader_charges": {"M": 3.13, "X": -1.64, "Y": -1.24, "H": 0.61}, "Y's_neighbours_Å": "H 0.97, H 0.97", "gap_at_Γ_eV": {"r²SCAN+rVV10": 3.6, "PBE0-D3(BJ)": 5.38}}, "top": {"distances_Å": {"M–X": 1.85, "M–Y": 1.83, "Y–H": 1.44, "X–H": 1.04}, "Bader_charges": {"M": 3.1, "X": -1.54, "Y": -1.42, "H": 0.66}, "gap_at_Γ_eV": {"r²SCAN+rVV10": 3.47, "PBE0-D3(BJ)": 5.25}}, "products": {"distances_Å": {"M–X": 1.83, "M–Y": 1.77, "Y–H": 3.04, "X–H": 0.97}, "Bader_charges": {"M": 3.14, "X": -1.52, "Y": -1.54, "H": 0.65}, "Y's_neighbours_Å": "H 1.01, Si 1.77, Si 1.83", "other_bonds_changed": {"made": {"Si–O(Y)": 1}}, "gap_at_Γ_eV": {"r²SCAN+rVV10": 3.6, "PBE0-D3(BJ)": 5.39}}, "atoms_about_M_at_the_top_Å": "Si(M) 0.00 0.00 0.00; N 0.66 1.33 -0.85; O(Y) -1.13 -0.70 -1.26; O(X) 0.75 -1.54 -0.70; N -1.40 1.11 0.50; N 1.08 -0.27 1.49; H(H) 0.11 -1.40 -1.51; H -1.84 -0.14 -1.60; Si -0.76 2.29 -0.80; Si -2.50 0.29 1.55; Si 0.30 -3.02 -0.01; O -0.29 -2.69 1.48; N -3.34 -1.00 0.71; O -3.55 0.45 -1.59; N -0.75 -3.94 -0.96; N 1.83 -3.74 -0.15", "rates": {"25 °C": {"log10_prefactor_per_s": 12.5, "log10_rate_once_there_per_s": -30.6, "log10_rate_at_1_bar_per_s": -35.7, "its_range_over_the_methods": [-40.2, -35.4], "free_energy_of_reaction_eV": 1.92}, "400 °C": {"log10_prefactor_per_s": 12.0, "log10_rate_once_there_per_s": -7.1, "log10_rate_at_1_bar_per_s": -13.3, "its_range_over_the_methods": [-15.4, -13.2], "free_energy_of_reaction_eV": 2.59}, "900 °C": {"log10_prefactor_per_s": 11.8, "log10_rate_once_there_per_s": 0.8, "log10_rate_at_1_bar_per_s": -5.6, "its_range_over_the_methods": [-6.8, -5.5], "free_energy_of_reaction_eV": 3.46}}}}, {"cell": 3, "atoms_M_and_X": [71, 51], "chosen_for": "being typical", "outcome": "The path has one saddle. The molecule rests on another atom than M, and the barrier includes its move from there, where it may split more easily. The products' lowest form is 0.47 eV under the path's own end. M and X stay bonded in the products.", "over_the_free_gas_and_the_bare_film_eV": {"before the top": {"r²SCAN+rVV10": -0.14, "r²SCAN": 0.14, "rev-vdW-DF2": -0.04, "PBE0-D3(BJ)": -0.12}, "top": {"r²SCAN+rVV10": 1.99, "r²SCAN": 2.27, "rev-vdW-DF2": 2.02, "PBE0-D3(BJ)": 2.04}, "products": {"r²SCAN+rVV10": 1.21, "r²SCAN": 1.49, "rev-vdW-DF2": 1.23, "PBE0-D3(BJ)": 1.21}}, "barrier_eV": {"r²SCAN+rVV10": 2.13, "r²SCAN": 2.13, "rev-vdW-DF2": 2.07, "PBE0-D3(BJ)": 2.16}, "r²SCAN+rVV10": {"zero-point_energies_to_add_eV": {"before the top": 0.15, "top": 0.04, "products": 0.12}, "top's_imaginary_wavenumber_with_the_rest_of_the_film_held_per_cm": 489, "bare_film": {"M's_neighbours_Å": "O 1.64, N 1.69, N 1.72, N 1.75", "X's_neighbours_Å": "Si 1.61, Si 1.64", "angles_at_X_from_M_degrees": [114], "distances_Å": {"M–X": 1.64}, "Bader_charges": {"M": 3.15, "X": -1.63}, "gap_at_Γ_eV": {"r²SCAN+rVV10": 3.21, "PBE0-D3(BJ)": 4.96}}, "before the top": {"distances_Å": {"M–X": 1.63, "M–Y": 3.08, "Y–H": 0.99, "X–H": 2.5}, "Bader_charges": {"M": 3.14, "X": -1.64, "Y": -1.34, "H": 0.66}, "Y's_neighbours_Å": "H 0.99, H 0.99, Si 2.04", "other_bonds_changed": {"made": {"Si–O(Y)": 1}}, "gap_at_Γ_eV": {"r²SCAN+rVV10": 3.26, "PBE0-D3(BJ)": 5.01}}, "top": {"distances_Å": {"M–X": 1.9, "M–Y": 1.78, "Y–H": 1.41, "X–H": 1.06}, "Bader_charges": {"M": 3.14, "X": -1.55, "Y": -1.43, "H": 0.67}, "gap_at_Γ_eV": {"r²SCAN+rVV10": 3.28, "PBE0-D3(BJ)": 5.03}}, "products": {"distances_Å": {"M–X": 1.8, "M–Y": 1.92, "Y–H": 3.12, "X–H": 1.03}, "Bader_charges": {"M": 3.14, "X": -1.57, "Y": -1.45, "H": 0.69}, "Y's_neighbours_Å": "H 0.97, Si 1.81, Si 1.92", "other_bonds_changed": {"made": {"Si–O(Y)": 1}}, "gap_at_Γ_eV": {"r²SCAN+rVV10": 3.25, "PBE0-D3(BJ)": 5.0}}, "atoms_about_M_at_the_top_Å": "Si(M) 0.00 0.00 0.00; N 0.84 -0.39 -1.43; N -1.35 0.55 -0.98; O(Y) -0.57 -1.65 0.35; N 0.69 1.68 0.46; O(X) -0.06 -0.26 1.88; H(H) -0.62 -1.13 1.66; H -1.18 -2.08 -0.28; Si -0.53 0.04 -2.36; O 2.43 -0.70 1.07; Si 1.41 -0.75 2.38; Si -2.73 1.11 -0.26; Si -0.50 2.68 1.21; O -2.77 -2.50 -0.93; O 2.25 0.42 3.14; O -1.18 1.01 3.74; N 1.44 -2.27 3.11; N -2.00 -1.76 3.39; O -1.87 -3.86 1.22; Si -2.69 -3.08 2.40", "rates": {"25 °C": {"log10_prefactor_per_s": 14.7, "log10_rate_once_there_per_s": -21.3, "log10_rate_at_1_bar_per_s": -29.3, "its_range_over_the_methods": [-34.0, -29.3], "free_energy_of_reaction_eV": 1.8}, "400 °C": {"log10_prefactor_per_s": 13.8, "log10_rate_once_there_per_s": -2.1, "log10_rate_at_1_bar_per_s": -10.5, "its_range_over_the_methods": [-12.6, -10.5], "free_energy_of_reaction_eV": 2.46}, "900 °C": {"log10_prefactor_per_s": 13.6, "log10_rate_once_there_per_s": 4.5, "log10_rate_at_1_bar_per_s": -4.0, "its_range_over_the_methods": [-5.2, -4.0], "free_energy_of_reaction_eV": 3.32}}}}, {"cell": 3, "atoms_M_and_X": [72, 62], "chosen_for": "low products", "outcome": "The path has 2 saddles.", "over_the_free_gas_and_the_bare_film_eV": {"before the top": {"r²SCAN+rVV10": 0.02, "r²SCAN": 0.3, "rev-vdW-DF2": 0.11, "PBE0-D3(BJ)": 0.04}, "top": {"r²SCAN+rVV10": 1.32, "r²SCAN": 1.6, "rev-vdW-DF2": 1.35, "PBE0-D3(BJ)": 1.36}, "products": {"r²SCAN+rVV10": -0.92, "r²SCAN": -0.66, "rev-vdW-DF2": -0.7, "PBE0-D3(BJ)": -0.92}}, "barrier_eV": {"r²SCAN+rVV10": 1.3, "r²SCAN": 1.3, "rev-vdW-DF2": 1.23, "PBE0-D3(BJ)": 1.32}, "r²SCAN+rVV10": {"zero-point_energies_to_add_eV": {"before the top": 0.14, "top": 0.01, "products": 0.12}, "top's_imaginary_wavenumber_with_the_rest_of_the_film_held_per_cm": 927, "each_step's_start,_saddle_and_end_over_the_path's_start,_at_the_search's_settings,_eV": [[0.0, 1.26, 0.41], [0.41, 0.55, -0.94]], "bare_film": {"M's_neighbours_Å": "O 1.67, O 1.68, N 1.69, N 1.72", "X's_neighbours_Å": "Si 1.67, Si 1.68", "angles_at_X_from_M_degrees": [89], "distances_Å": {"M–X": 1.67}, "Bader_charges": {"M": 3.14, "X": -1.63}, "gap_at_Γ_eV": {"r²SCAN+rVV10": 3.21, "PBE0-D3(BJ)": 4.96}}, "before the top": {"distances_Å": {"M–X": 1.68, "M–Y": 1.94, "Y–H": 0.98, "X–H": 2.57}, "Bader_charges": {"M": 3.18, "X": -1.63, "Y": -1.38, "H": 0.66}, "Y's_neighbours_Å": "H 0.98, H 0.99, Si 1.94", "gap_at_Γ_eV": {"r²SCAN+rVV10": 3.21, "PBE0-D3(BJ)": 4.95}}, "top": {"distances_Å": {"M–X": 1.78, "M–Y": 1.87, "Y–H": 1.32, "X–H": 1.1}, "Bader_charges": {"M": 3.17, "X": -1.59, "Y": -1.4, "H": 0.67}, "gap_at_Γ_eV": {"r²SCAN+rVV10": 3.2, "PBE0-D3(BJ)": 4.95}}, "products": {"distances_Å": {"M–X": 3.8, "M–Y": 1.67, "Y–H": 3.71, "X–H": 0.97}, "Bader_charges": {"M": 3.18, "X": -1.48, "Y": -1.51, "H": 0.65}, "Y's_neighbours_Å": "H 0.97, Si 1.67, Si 2.02", "other_bonds_changed": {"made": {"Si–O(Y)": 1}}, "gap_at_Γ_eV": {"r²SCAN+rVV10": 3.23, "PBE0-D3(BJ)": 4.98}}, "atoms_about_M_at_the_top_Å": "Si(M) 0.00 0.00 0.00; N 0.02 1.63 -0.55; N 1.26 -0.62 1.02; O -1.37 0.14 1.09; O(X) -1.22 -0.91 -0.93; O(Y) 0.82 -0.64 -1.55; H(H) -0.44 -0.96 -1.71; Si -2.28 -1.00 0.37; H 1.35 -0.07 -2.13; Si 1.19 2.56 0.27; Si -1.17 2.03 -1.69; N 0.49 -2.93 -0.23; Si 1.78 -2.27 0.77; Si 2.03 0.45 2.14; O -0.70 1.23 -3.00; N -2.08 -2.45 1.22; Si 0.69 -2.94 -2.04; O -3.65 -0.76 -0.45; Si -3.44 0.08 -1.85; N -0.57 -2.52 -3.14; O 3.69 -0.32 -1.72; N -2.72 -0.68 -3.19; N 2.13 -2.41 -2.82; Si 3.50 -1.96 -1.85; Si -1.48 -1.36 -4.10", "rates": {"25 °C": {"log10_prefactor_per_s": 14.9, "log10_rate_once_there_per_s": -7.0, "log10_rate_at_1_bar_per_s": -17.4, "its_range_over_the_methods": [-22.2, -17.4], "free_energy_of_reaction_eV": -0.35}, "400 °C": {"log10_prefactor_per_s": 14.0, "log10_rate_once_there_per_s": 4.3, "log10_rate_at_1_bar_per_s": -5.2, "its_range_over_the_methods": [-7.3, -5.2], "free_energy_of_reaction_eV": 0.28}, "900 °C": {"log10_prefactor_per_s": 13.7, "log10_rate_once_there_per_s": 8.2, "log10_rate_at_1_bar_per_s": -0.8, "its_range_over_the_methods": [-2.0, -0.8], "free_energy_of_reaction_eV": 1.07}}}}], "run_times": ["r²SCAN+rVV10 relaxation of the film alone, in VASP, 3 runs (110 atoms): 224 to 251 s each on 16 vCPUs (AMD EPYC, Intel Xeon).", "a search for the reaction's paths with the learned potential PET-MAD and D3(BJ), 3 runs (113 atoms): 4,202 to 5,116 s each on 8 vCPUs (Intel Xeon).", "r²SCAN+rVV10 search for the saddle and its two sides, in VASP, with the learned potential PET-MAD choosing the steps, 6 runs (113 atoms): 780 to 2,300 s each on 16 vCPUs (AMD EPYC, Intel Xeon).", "r²SCAN+rVV10 relaxation of the products, in VASP, with the learned potential PET-MAD choosing the steps, 6 runs (113 atoms): 122 to 195 s each on 16 vCPUs (AMD EPYC, Intel Xeon).", "single points in r²SCAN+rVV10, then rev-vdW-DF2, then r²SCAN, then PBE0-D3(BJ), in VASP, 22 runs (3 to 113 atoms): 158 to 1,486 s each on 16 vCPUs (AMD EPYC, Intel Xeon).", "r²SCAN+rVV10 vibrations of the reacting atoms, by finite differences, in VASP, 24 runs (110 to 113 atoms): 441 to 1,671 s each on 16 vCPUs (AMD EPYC, Intel Xeon).", "r²SCAN+rVV10 single points with no spin, opposed spins and as a triplet, in VASP, 12 runs (113 atoms): 339 to 778 s each on 16 vCPUs (AMD EPYC, Intel Xeon).", "r²SCAN+rVV10 relaxation of the film once the gas is taken out, in VASP, with the learned potential PET-MAD choosing the steps, 6 runs (110 atoms): 162 to 327 s each on 16 vCPUs (AMD EPYC, Intel Xeon).", "r²SCAN+rVV10 relaxation and vibrations of the free gas, in VASP (3 atoms): 507 s on 16 vCPUs (Intel Xeon)."]}